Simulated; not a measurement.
{"material": "amorphous Hf₈₃Pb₁₂Si₅ oxide", "family": "optical oxide films and glasses", "design": {"base": "Hf", "second": "Si", "second_percent": 5, "third": "Pb", "third_percent": 12, "fourth": null, "fourth_percent": 0}, "nominal_atomic_percent": {"Hf": 28.82, "O": 65.28, "Pb": 4.17, "Si": 1.74}, "method": "The learned potential PET-MAD-S 1.6 cooled 6 melts of about 101 atoms (starting temperature 4300 to 4500 K) at 95 to 99 K/ps, with its pressure corrected to DFT's, to 45% of their starting temperature, and then to 300 K in a few ps. r²SCAN+rVV10 then relaxed each glass's atoms and volume at 0 K. Springs kept the hot anions from pairing. So fast a quench leaves more disorder than a real glass has, and the composition may really crystallise or unmix. VASP then calculated the cells in r²SCAN+rVV10 at one k-point, without spin. A cell counts as relaxed if no force is over 0.15 eV/Å. A learned potential proposes how the ions follow a strain or a field, and directions in which it slides are pinned. That can leave one cell's modulus a fifth too high. The moduli are Voigt's averages, an upper bound. Neighbours are counted within 1.32 times the cation's usual distance to its three nearest anions, and their means are over the cations. The mean bond length averages each kind of bond's median. The formation energy is from the elements' crystals and molecules, whose runs had their own cutoff and k-meshes, with no correction. The electrons' responses are plain r²SCAN's. The spectrum is of independent electrons on a finer mesh, with the empty bands raised by HSE06's shift. Tauc's line is fitted where α is 30,000 to 200,000 per cm, and no gap is given where it ends well below the cells' lowest transitions. The index is at 633 nm, from ε∞ in a finite field, with that spectrum's dispersion.", "check_against_measurements": {"summary": "Against measurements on dense films and bulk glasses of oxides and oxynitrides, this method's mean error, and its root-mean-square error in a change, were: density 1% low and 5% (45 cases); Young's modulus 18% low and 21% (29 cases); index 1% high and 3% (34 cases); dielectric constant κ 3% low and 37% (76 cases); Tauc gap 13% low and 23% (31 cases, and 1 with no value). Over amorphous materials of all sorts, they were 1% high and 2% for 50 bond lengths, and 1% high and 13% for 53 coordination numbers. No formation energy or thermal conductivity was compared.", "properties": {"density": {"bar": "met", "least_change_taken_as_resolved": "12%"}, "Young's modulus": {"bar": "missed, with an error in a change of 21% (23% among films), against a bar of 11% and 64% for predicting no change", "least_change_taken_as_resolved": "26%"}, "refractive index": {"bar": "missed, with an error in a change of 4.1% among films, against a bar of 3.5% and 19% for predicting no change", "least_change_taken_as_resolved": "7%"}, "dielectric constant κ": {"bar": "missed, with an error in a change of 37% (45% among films), against a bar of 15% and 90% for predicting no change", "least_change_taken_as_resolved": "57%"}, "Tauc gap": {"bar": "missed, with an error in a change of 23%, against a bar of 9% and 39% for predicting no change", "least_change_taken_as_resolved": "26%"}, "mean bond length": {"bar": "missed, with an error in a change of 2.7% among films, against a bar of 2% and 22% for predicting no change", "least_change_taken_as_resolved": "4%"}, "mean coordination number": {"bar": "missed, with an error in a change of 13% (15% among films), against a bar of 10% and 69% for predicting no change", "least_change_taken_as_resolved": "17%"}}}, "density_g_per_cm3": {"mean": 8.893, "standard_error": 0.09, "cells": 6}, "youngs_modulus_gpa": {"mean": 128.551, "standard_error": 1.884, "cells": 6}, "refractive_index": {"mean": 2.091, "standard_error": 0.013, "cells": 4}, "static_dielectric_constant": {"mean": 17.501, "standard_error": 0.672, "cells": 4}, "tauc_gap_ev": {"mean": 4.481, "standard_error": 0.127, "cells": 4}, "mean_coordination": {"mean": 6.09, "standard_error": 0.045, "cells": 6}, "mean_bond_length_angstrom": {"mean": 2.135, "standard_error": 0.006, "cells": 6}, "formation_energy_ev_per_atom": {"mean": -3.474, "standard_error": 0.008, "cells": 6}, "reuss_lower_bound_on_youngs_modulus_gpa": 120.963, "neighbours": {"Hf": {"O": {"number": 6.236, "median_distance_angstrom": 2.096}}, "O": {"Hf": {"number": 2.747, "median_distance_angstrom": 2.096}, "Pb": {"number": 0.38, "median_distance_angstrom": 2.568}, "Si": {"number": 0.111, "median_distance_angstrom": 1.63}}, "Pb": {"O": {"number": 6.0, "median_distance_angstrom": 2.568}}, "Si": {"O": {"number": 4.0, "median_distance_angstrom": 1.63}}}, "spectrum": {"note": "Near and below the gap it includes the defect states that so fast a quench leaves.", "photon_energy_ev": [3.5, 4.0, 4.5, 5.0, 5.5, 6.0, 6.5, 7.0, 7.5], "epsilon_2": [0.0, 0.0, 0.005, 0.223, 0.694, 1.397, 2.577, 3.927, 5.091]}, "notes_on_the_results": {"remarks": ["HSE06's highest filled and lowest empty levels at Γ, which may be a defect's, lie 4.82, 4.67, 4.24, 4.86 eV apart in the cells. It puts the six levels on each side of the gap 0.94 eV further apart, on average, than r²SCAN does.", "Tauc's line is fitted to the cells' mean r²SCAN spectrum of independent electrons, raised by that much, where α is 30,000 to 200,000 cm⁻¹. α first reaches 10,000 cm⁻¹ at 4.80 eV and 100,000 cm⁻¹ at 5.70 eV.", "The cells' own indices are 2.073, 2.104, 2.122, 2.064, and those cells' mean density is 8.859 g/cm³."]}, "run_times": ["melt and quench on the learned potential PET-MAD-S 1.6 (with VASP's single points, to correct its pressure), 6 runs (100 to 101 atoms): 3,906 to 8,956 s each on 4 vCPUs (AMD EPYC, Intel Xeon).", "r²SCAN+rVV10 relaxation in VASP, 6 runs (100 to 101 atoms): 394 to 1,615 s each on 16 vCPUs (AMD EPYC, Intel Xeon).", "r²SCAN response to a field in VASP, 4 runs (100 to 101 atoms): 1,099 to 2,456 s each on 16 vCPUs (AMD EPYC, Intel Xeon).", "r²SCAN+rVV10 force constants in VASP, 4 runs (100 to 101 atoms): 523 to 1,392 s each on 16 vCPUs (AMD EPYC, Intel Xeon).", "r²SCAN+rVV10 elastic constants in VASP, 6 runs (100 to 101 atoms): 1,023 to 1,845 s each on 16 vCPUs (AMD EPYC).", "HSE06 levels in VASP, 4 runs (100 to 101 atoms): 313 to 483 s each on 16 vCPUs (AMD EPYC, Intel Xeon).", "r²SCAN optical spectrum in VASP, 4 runs (100 to 101 atoms): 576 to 1,208 s each on 16 vCPUs (AMD EPYC, Intel Xeon)."]}